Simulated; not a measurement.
{"formula": "Lu3Ni7B2", "space_group": "P6_3/mmc", "property": "electric field gradients and quadrupole couplings", "method": {"name": "r²SCAN", "program": "our DFT code", "known_error": "In our tests on 74 crystals, 83 quadrupole couplings of various elements lay typically 10% from the measured ones, and within 25% four times in five, though small ones can be far off."}, "notes": ["The gradients are for atoms at rest. Vzz is the tensor's principal value of largest size. A coupling is the size of eQVzz/h, for the isotope's tabulated quadrupole moment Q (Stone, IAEA, INDC(NDS)-0833, 2021). A site's number counts its element's sites in the structure's order.", "Spin–orbit coupling is left out, which can move the gradients at and beside Lu. In our tests it moved some heavy elements' by next to nothing, and Bi's in Bi₂Se₃ by over half."], "caution": "Some of these results are doubtful; see the notes after them.", "values": {"sites": {"Lu1": {"Vzz_1e21_V_per_m2": 20.1, "asymmetry": 0.0, "isotope": "175Lu", "quadrupole_coupling_size_MHz": 1700, "highest_NQR_line_MHz": 364}, "Lu2": {"Vzz_1e21_V_per_m2": -2.97, "asymmetry": 0.0, "isotope": "175Lu", "quadrupole_coupling_size_MHz": 251, "highest_NQR_line_MHz": 53.8}, "Ni1": {"Vzz_1e21_V_per_m2": -2.68, "asymmetry": 0.0, "isotope": "61Ni", "quadrupole_coupling_size_MHz": 10.5, "highest_NQR_line_MHz": 5.26}, "Ni2": {"Vzz_1e21_V_per_m2": -1.7, "asymmetry": 0.12, "isotope": "61Ni", "quadrupole_coupling_size_MHz": 6.66, "highest_NQR_line_MHz": 3.34}, "B1": {"Vzz_1e21_V_per_m2": -0.39, "asymmetry": 0.0, "Vzz_axis": "along c", "isotope": "11B", "quadrupole_coupling_size_MHz": 0.386, "highest_NQR_line_MHz": 0.193}, "B2": {"Vzz_1e21_V_per_m2": -0.51, "asymmetry": 0.0, "Vzz_axis": "along c", "isotope": "11B", "quadrupole_coupling_size_MHz": 0.498, "highest_NQR_line_MHz": 0.249}}}, "structure": {"cell": {"a": 4.972, "c": 14.088}, "sites": [["Lu", "2c", "1/3", "2/3", 0.25], ["Lu", "4f", "1/3", "2/3", 0.0328], ["Ni", "2a", 0, 0, 0], ["Ni", "12k", 0.1657, 0.3314, 0.6478], ["B", "2b", 0, 0, 0.25], ["B", "2d", "1/3", "2/3", 0.75]], "relaxed_in": "r²SCAN", "starting_structure": "a calculated one from the Materials Project"}, "ground_state": {"method": "r²SCAN", "program": "our DFT code", "energy_above_hull_meV_per_atom": 0, "magnetic_order": "none"}, "notes_on_the_results": {"notes": ["By Löwdin's projections, B1's p orbital along the axis of Vzz holds 0.97 electrons, and the two across it 0.91 each on average; B2's p orbital along the axis of Vzz holds 1.01 electrons, and the two across it 0.92 each on average. These counts move charge from anions to cations, so they compare only between sites with like neighbours, and to about 0.03 electron. In our tests an imbalance of under 0.2 electron followed the gradient poorly.", "The gradient at Ni1 and Ni2 is less sure than the known error says. In our repeats of gradients over 0.3 × 10²¹ V/m² that passed our other checks, our DFT code's and VASP's sizes differed by over a quarter at 17 of 48 sites of Ni and 12 of 44 of Ir, against 4% of all others.", "At Lu1, Lu2, Ni1 and Ni2, a coarser mesh of k-points may change the gradient by up to a quarter, or by 0.04 × 10²¹ V/m² where it is small."]}, "run_times": {"this_property": ["Our DFT code, r²SCAN single point with electric field gradients, 2 runs (24 atoms): 29 s (400 k-points) and 37 s (845 k-points) on 16 vCPUs (AMD EPYC).", "Our DFT code, r²SCAN single point (24 atoms, 400 k-points): 38 s on 16 vCPUs (AMD EPYC).", "Together these used 28 vCPU-minutes."]}}